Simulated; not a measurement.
{"formula": "BeGeSb2", "space_group": "I-42d", "property": "effective masses", "method": {"name": "r²SCAN+rVV10 without spin–orbit coupling or phonons, as the bare bands' conductivity masses, averaged over each edge's carriers at 300 K", "program": "The DFT code and BoltzTraP2 26.3.1"}, "notes": ["A carrier's mass is the harmonic mean over directions.", "The distance to the next band is the least at one k-point, among the states within 0.1 eV of the edge.", "Spin–orbit coupling on its heavy atoms can change the masses markedly.", "Spin–orbit coupling splits a degenerate valence top, and can make the holes' density-of-states mass lighter.", "Coordinates of k are in the reciprocal axes of the conventional cell.", "The remaining notes are on the crystal's structure and ground state.", "With spin–orbit coupling a gap in r²SCAN+rVV10 is usually too narrow, so it needn't be nearer the real one than the gap without."], "caution": "Some of these results are doubtful; see the notes after them.", "values": {"electron_mass_mₑ": 0.3, "electron_masses_by_direction_mₑ": {"in the ab plane": 0.25, "along c": 0.5}, "electron_density_of_states_mass_mₑ": 0.45, "effective_density_of_conduction_states_at_300_K_per_cm3": 7.7e+18, "conduction_bottom_at": "near k = (0, 0, 0.89)", "distance_to_the_next_conduction_band_eV": 0.0, "hole_mass_mₑ": 0.24, "hole_masses_by_direction_mₑ": {"in the ab plane": 0.23, "along c": 0.25}, "hole_density_of_states_mass_mₑ": 0.65, "effective_density_of_valence_states_at_300_K_per_cm3": 1.3e+19, "valence_top_at": "Γ", "distance_to_the_next_valence_band_eV": 0.0}, "structure": {"cell": {"a": 5.845, "c": 11.744}, "sites": [["Be", "4a", 0, 0, 0], ["Ge", "4b", 0, 0, 0.5], ["Sb", "8d", 0.22, 0.25, 0.125]], "relaxed_in": "r²SCAN+rVV10", "starting_structure": "a calculated one from the Alexandria database"}, "ground_state": {"method": "r²SCAN+rVV10", "program": "dft", "energy_above_hull_meV_per_atom": 15, "magnetic_order": "none"}, "notes_on_the_results": {"notes": ["Two bands meet at the valence top.", "The gap of these bands, 0.17 eV, is well under HSE06's with spin–orbit coupling, 0.31, so a light band's mass is probably too light.", "The remaining notes are on the crystal's structure and ground state.", "In r²SCAN+rVV10, a gap as narrow as this crystal's is often half the real one, or less."], "on_the_method": {"known_error": "These bands' gap is far from HSE06's, which our tests don't cover, and a light band's mass can then be off by a factor of two or more."}}, "run_times": {"this_property": ["r²SCAN+rVV10 single point with band energies, 2 runs (8 atoms, 147 k-points): 9 s (bands at 1 k-point) and 14 s (bands at 30 k-points) on 4 vCPUs (AMD EPYC).", "r²SCAN+rVV10 single point with band energies, 5 runs (8 atoms, 147 k-points): from 9 s (bands at 127 k-points) to 14 s (bands at 320 k-points) on 16 vCPUs (AMD EPYC), summing to 61 s.", "BoltzTraP2, band interpolation and Boltzmann transport (8 atoms, 5 bands, 617 irreducible k-points): 13 s on 4 vCPUs (Intel Xeon).", "Together these used 19 vCPU-minutes."]}}